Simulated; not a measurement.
{"property": "hyperfine couplings of a paramagnetic defect, as ESR and ENDOR would see them", "host": "zinc-blende InP", "formula": "InP", "defect": "B on a site of In next to an interstitial H", "symbol": "B_In–H_i", "charge": 0, "spin_S": "1/2", "method": "Every coupling is calculated by DFT, and not measured, in the plane-wave PAW program VASP 6.6.1 (a patched build), with the tensors as in Szász, Hornos, Marsman and Gali (Phys. Rev. B 88, 075202). Each is under its method's name: the screened hybrid HSE06; DD-PBE0, an unscreened hybrid with a share of 1/ε∞ = 0.103 of exact exchange (with ε∞ from r²SCAN in our DFT code); the meta-GGA r²SCAN; or the GGA PBEsol. With less exact exchange a trapped carrier tends to spread further. The cell has 216 sites, on r²SCAN's lattice from our DFT code, with one mean-value k-point, a cutoff of 400 eV and the PAW files B, H, In and P_GW. The starting structure and the spin came from an earlier search over sites, shapes and spins, in r²SCAN and HSE06 in our DFT code. HSE06 relaxed it at that spin, aiming at forces under 0.05 eV/Å. Each method was then made self-consistent at that one structure and spin, from HSE06's orbitals. To show the one k-point's error, which is probably smaller in the hybrids, PBEsol was also run on a 2×2×2 Monkhorst–Pack mesh. The contact term includes VASP's perturbative term for the core's polarisation at B, which VASP finds with a GGA's potential in every method. It leaves out the frozen core's polarisation at In and P. No quadrupole coupling is given for In, as the field gradient there depends too much on the PAW file or on spin–orbit coupling. The calculation is scalar-relativistic, with no spin–orbit coupling, and so has no g shift and no orbital term. It has no vibrations either. Nuclear spins, moments and abundances are from EasySpin's table, after Stone (IAEA INDC(NDS)-0658 and 0650).", "lab_check": "For nuclei other than transition-metal guests' own, the method passed its check against 73 measured couplings of 45 centres: HSE06's median error in a coupling's size was 7%, with 65 within 30%. DD-PBE0's was 7%, r²SCAN's 10% and PBEsol's 19%. HSE06's median error in 16 measured quadrupole couplings' sizes was 8%, and 58 of 71 centres had the point group of their source's model. Signs weren't checked, and many of the measured values were read from abstracts or from others' tables. Another 8 measured centres have no finished calculation.", "known_error": "In tests in HSE06 on a few centres, the largest coupling of the atom with the most spin changed by up to 7% in a cell twice as large (5 centres, in SiC, AlN, Si₃N₄ and HfO₂), by up to 3% with a higher cutoff and finer grids (9 centres), and by under 1% when relaxed further (10). In the first two of those tests, weaker couplings changed by up to 11% and 6%. All of those were at the Γ point. For five more centres in smaller cells of InGaZnO₄, In₂O₃ and ZnO, three of them at a mean-value point, the higher cutoff and finer grids changed none by over 4%. In narrower gaps the spin reaches further, and the errors are larger: for Se⁺ in Si, in PBEsol, 512 sites on a mesh changed the nearest Si's coupling by about 20%, and a weaker one by over a factor of two. Each PAW file was tested on a few small radicals or free ions, against all-electron X2C in PySCF in the same functional, with the coupling's operator by our own code. Each isotope below has VASP's error in a for the worst test with s-like spin, and for the worst with pure p or d spin, whose a comes from polarisation alone, where there was such a test. Those errors are percentages of the all-electron HSE06 value, and a positive one lies on the side away from zero. With p or d spin, much of r²SCAN's and PBEsol's difference from HSE06 in a is this error in the core's treatment, so b and the atoms' spins compare the functionals more fairly. The field gradients weren't tested in that way. Quadrupole couplings of B, Zn, Ga, Ge and In may be somewhat off. Searching 61 defects again, with three times the random moves, found a lower state at 7 of their 183 stable charges (4%).", "definitions": "Couplings are for H = S·A·I, with the state's whole spin S, and include the sign of the isotope's magnetic moment. The isotropic part a is the contact term. The axial part b is half of the dipolar principal value of largest size, so an axial tensor has a + 2b along its axis and a − b across it. At g = 2, 28.0 MHz splits a line by 1 mT. Vzz is the electric field gradient's principal value of largest size, and η is |Vxx − Vyy|/|Vzz|. In the methods other than HSE06, b and Vzz are from the principal values whose axes lie nearest to HSE06's. An atom's spin is the net spin, in electrons, of all the space that is nearer to it than to any other atom, so a vacancy's is shared among its neighbours. The parts by angular momentum are those within its PAW sphere, which misses much of a diffuse orbital and can take in some of a neighbour's. Places are in Å from the defect's middle. They and the axes are in the Cartesian frame of the primitive cell below. A small v is a vacancy.", "notes": ["In the search this charge was never the lowest, at any Fermi level in the gap, so it would be seen only out of equilibrium, as after light or irradiation."], "structure_in_HSE06": {"in_words": "One H lies between the sites, with 1 B at 1.27 Å and 1 P at 1.94 Å. One B lies 0.38 Å from a 4-fold site of In, with 1 H at 1.27 Å and 3 P at 2.04 Å. Those two atoms are 1.27 Å apart.", "atoms_as_element_x_y_z_spin": ["H -0.37 -0.37 0.37 0.12", "B 0.37 0.37 -0.37 0.13", "P -1.49 -1.49 1.49 0.54", "P 1.45 1.45 0.98 0.01", "P 1.45 -0.98 -1.45 0.01", "P -0.99 1.45 -1.45 0.01", "In 0.14 -2.86 2.86 0.01", "In -2.87 -2.86 -0.14 0.01", "In -2.87 0.14 2.86 0.01"]}, "spin_on_all_atoms_by_element": {"HSE06": {"B": 0.13, "H": 0.12, "In": 0.07, "P": 0.67}, "DD-PBE0": {"B": 0.13, "H": 0.12, "In": 0.09, "P": 0.66}, "r²SCAN": {"B": 0.14, "H": 0.12, "In": 0.07, "P": 0.67}, "PBEsol": {"B": 0.12, "H": 0.12, "In": 0.11, "P": 0.64}, "PBEsol on the mesh": {"B": 0.13, "H": 0.12, "In": 0.11, "P": 0.64}}, "isotopes": {"¹¹B": {"I": "3/2", "γ/2π_MHz/T": 13.663, "Q_barn": 0.04059, "natural_abundance_percent": 80.1, "tests_on_radicals": {"with s-like spin": {"all_electron_a_in_HSE06_MHz": 375, "VASP's_error_percent": {"HSE06": 1, "r²SCAN": 2, "PBEsol": 4}}, "with pure p spin": {"all_electron_a_in_HSE06_MHz": -22.0, "VASP's_error_percent": {"HSE06": 99, "r²SCAN": -81, "PBEsol": 5}}, "VASP's_error_in_b_in_HSE06_percent": 2}}, "¹H": {"I": "1/2", "γ/2π_MHz/T": 42.577, "natural_abundance_percent": 99.9885, "tests_on_radicals": {"with s-like spin": {"all_electron_a_in_HSE06_MHz": 1440, "VASP's_error_percent": {"HSE06": 0, "r²SCAN": 1, "PBEsol": 0}}}}, "³¹P": {"I": "1/2", "γ/2π_MHz/T": 17.251, "natural_abundance_percent": 100.0, "tests_on_radicals": {"with s-like spin": {"all_electron_a_in_HSE06_MHz": 1159, "VASP's_error_percent": {"HSE06": 2, "r²SCAN": -4, "PBEsol": 3}}, "with pure p spin": {"all_electron_a_in_HSE06_MHz": 131, "VASP's_error_percent": {"HSE06": 14, "r²SCAN": -21, "PBEsol": 31}}, "VASP's_error_in_b_in_HSE06_percent": -1}}, "¹¹⁵In": {"I": "9/2", "γ/2π_MHz/T": 9.386, "Q_barn": 0.77, "natural_abundance_percent": 95.71, "tests_on_radicals": {"with s-like spin": {"all_electron_a_in_HSE06_MHz": 3007, "VASP's_error_percent": {"HSE06": -1, "r²SCAN": 1, "PBEsol": 4}}, "with pure p spin": {"all_electron_a_in_HSE06_MHz": -489, "VASP's_error_percent": {"HSE06": 8, "r²SCAN": 53, "PBEsol": 2}}, "VASP's_error_in_b_in_HSE06_percent": 2}}}, "about_the_shells": "No symmetry was imposed on the runs. The approximate point group has those of the crystal's operations that keep the nearby atoms within 0.07 Å (0.2 Å in a flexible network, if its bonds match), and the main spins and their couplings within 15%, in HSE06 or on a mesh if one was run. Spins and tensors are averaged over it, since the supercell and its k-point often have less symmetry than the defect. Where they split like nuclei by more than that, the group found is too low. A shell is the nuclei of one element that lie about as far from the defect's middle and whose principal values match within about 5% of the largest, by symmetry or by chance. Its values are their mean, and its place, neighbours and axis are those of one of them. Only the defect's own atoms, those with the most spin and the most strongly coupled are given, and none that lies nearly as close to the defect's image in the next cell. The values are for one frozen structure, whose spin can be gathered on fewer atoms than ESR finds. A real centre that hops or tunnels between like distortions shows their average, and one on another of the host's sites may differ.", "approximate_point_group": "C3v", "shells": [{"nucleus": "¹¹B", "count": 1, "role": "the defect's own", "place_Å": "0.37 0.37 -0.37", "from_the_nearest_atom_with_the_most_spin_Å": 3.21, "neighbours": "1 H at 1.27 Å and 3 P at 2.04 Å", "spin_on_each_atom": {"HSE06": 0.133, "DD-PBE0": 0.129, "r²SCAN": 0.139, "PBEsol": 0.125, "PBEsol on the mesh": 0.126}, "spin_in_its_sphere_in_HSE06": {"s": 0.024, "p": 0.106}, "isotropic_a_MHz": {"HSE06": 103, "DD-PBE0": 95.0, "r²SCAN": 115, "PBEsol": 88.2, "PBEsol on the mesh": 86.6}, "core's_part_of_a_in_HSE06_MHz": -16.2, "axial_b_MHz": {"HSE06": 14.1, "DD-PBE0": 13.8, "r²SCAN": 14.9, "PBEsol": 12.9, "PBEsol on the mesh": 13.0}, "principal_values_in_HSE06_MHz": [131, 88.4, 88.4], "axis_of_b_in_HSE06": "-0.58 -0.58 0.58", "quadrupole_coupling_eQVzz/h_MHz": {"HSE06": -0.91, "DD-PBE0": -0.89, "r²SCAN": -0.9, "PBEsol": -0.85, "PBEsol on the mesh": -0.85}, "η_in_HSE06": 0.0}, {"nucleus": "¹H", "count": 1, "role": "the defect's own", "place_Å": "-0.37 -0.37 0.37", "from_the_nearest_atom_with_the_most_spin_Å": 1.94, "neighbours": "1 B at 1.27 Å", "spin_on_each_atom": {"HSE06": 0.124, "DD-PBE0": 0.124, "r²SCAN": 0.123, "PBEsol": 0.124, "PBEsol on the mesh": 0.124}, "spin_in_its_sphere_in_HSE06": {"s": 0.015, "p": 0.012}, "isotropic_a_MHz": {"HSE06": 53.9, "DD-PBE0": 65.4, "r²SCAN": 68.2, "PBEsol": 82.3, "PBEsol on the mesh": 82.6}, "axial_b_MHz": {"HSE06": 23.9, "DD-PBE0": 22.5, "r²SCAN": 23.8, "PBEsol": 20.5, "PBEsol on the mesh": 20.5}, "principal_values_in_HSE06_MHz": [102, 30.0, 30.0], "axis_of_b_in_HSE06": "-0.58 -0.58 0.58"}, {"nucleus": "³¹P", "count": 1, "role": "the one with the most spin in HSE06", "place_Å": "-1.49 -1.49 1.49", "neighbours": "1 H at 1.94 Å and 3 In at 2.54 Å", "spin_on_each_atom": {"HSE06": 0.536, "DD-PBE0": 0.504, "r²SCAN": 0.516, "PBEsol": 0.452, "PBEsol on the mesh": 0.454}, "spin_in_its_sphere_in_HSE06": {"s": 0.027, "p": 0.31, "d": -0.001}, "isotropic_a_MHz": {"HSE06": 452, "DD-PBE0": 394, "r²SCAN": 510, "PBEsol": 390, "PBEsol on the mesh": 381}, "axial_b_MHz": {"HSE06": 198, "DD-PBE0": 187, "r²SCAN": 186, "PBEsol": 166, "PBEsol on the mesh": 167}, "principal_values_in_HSE06_MHz": [848, 255, 255], "axis_of_b_in_HSE06": "-0.58 -0.58 0.58"}, {"nucleus": "¹¹⁵In", "count": 3, "place_Å": "0.14 -2.86 2.86", "from_the_nearest_atom_with_the_most_spin_Å": 2.54, "neighbours": "4 P at 2.54 to 2.55 Å", "spin_on_each_atom": {"HSE06": 0.007, "DD-PBE0": 0.008, "r²SCAN": 0.004, "PBEsol": 0.01, "PBEsol on the mesh": 0.01}, "spin_in_its_sphere_in_HSE06": {"s": -0.003, "p": -0.004, "d": 0.008}, "isotropic_a_MHz": {"HSE06": -79.8, "DD-PBE0": -69.0, "r²SCAN": -75.4, "PBEsol": -55.3, "PBEsol on the mesh": -58.3}, "axial_b_MHz": {"HSE06": -1.95, "DD-PBE0": -1.42, "r²SCAN": -2.09, "PBEsol": -0.93, "PBEsol on the mesh": -0.88}, "principal_values_in_HSE06_MHz": [-83.7, -79.4, -76.4], "axis_of_b_in_HSE06": "-0.10 -0.70 0.70"}, {"nucleus": "¹¹⁵In", "count": 3, "place_Å": "3.07 3.07 -0.19", "from_the_nearest_atom_with_the_most_spin_Å": 6.67, "neighbours": "4 P at 2.55 to 2.58 Å", "spin_on_each_atom": {"HSE06": 0.008, "DD-PBE0": 0.009, "r²SCAN": 0.009, "PBEsol": 0.01, "PBEsol on the mesh": 0.01}, "spin_in_its_sphere_in_HSE06": {"s": 0.003, "p": 0.005, "d": 0.001}, "isotropic_a_MHz": {"HSE06": 64.5, "DD-PBE0": 69.6, "r²SCAN": 73.9, "PBEsol": 76.9, "PBEsol on the mesh": 70.8}, "axial_b_MHz": {"HSE06": 3.7, "DD-PBE0": 3.96, "r²SCAN": 4.28, "PBEsol": 4.25, "PBEsol on the mesh": 4.2}, "principal_values_in_HSE06_MHz": [71.9, 61.3, 60.4], "axis_of_b_in_HSE06": "-0.49 -0.49 0.72"}, {"nucleus": "³¹P", "count": 3, "place_Å": "-1.36 -4.32 4.32", "from_the_nearest_atom_with_the_most_spin_Å": 4.02, "neighbours": "4 In at 2.55 to 2.56 Å", "spin_on_each_atom": {"HSE06": 0.024, "DD-PBE0": 0.025, "r²SCAN": 0.025, "PBEsol": 0.026, "PBEsol on the mesh": 0.026}, "spin_in_its_sphere_in_HSE06": {"s": 0.002, "p": 0.012}, "isotropic_a_MHz": {"HSE06": 36.3, "DD-PBE0": 35.0, "r²SCAN": 40.2, "PBEsol": 37.3, "PBEsol on the mesh": 34.3}, "axial_b_MHz": {"HSE06": 8.11, "DD-PBE0": 8.29, "r²SCAN": 8.03, "PBEsol": 8.21, "PBEsol on the mesh": 8.43}, "principal_values_in_HSE06_MHz": [52.6, 28.6, 27.9], "axis_of_b_in_HSE06": "-0.31 -0.67 0.67"}, {"nucleus": "¹¹⁵In", "count": 3, "place_Å": "-5.79 -5.78 -0.15", "from_the_nearest_atom_with_the_most_spin_Å": 6.29, "neighbours": "4 P at 2.55 to 2.56 Å", "spin_on_each_atom": {"HSE06": 0.006, "DD-PBE0": 0.006, "r²SCAN": 0.006, "PBEsol": 0.007, "PBEsol on the mesh": 0.007}, "spin_in_its_sphere_in_HSE06": {"s": 0.001, "p": 0.005, "d": 0.001}, "isotropic_a_MHz": {"HSE06": 28.2, "DD-PBE0": 31.9, "r²SCAN": 31.8, "PBEsol": 40.7, "PBEsol on the mesh": 36.0}, "axial_b_MHz": {"HSE06": 3.01, "DD-PBE0": 3.16, "r²SCAN": 3.2, "PBEsol": 3.33, "PBEsol on the mesh": 3.3}, "principal_values_in_HSE06_MHz": [34.2, 25.4, 25.1], "axis_of_b_in_HSE06": "0.50 0.50 0.70"}, {"nucleus": "¹¹⁵In", "count": 3, "place_Å": "6.03 6.04 -0.16", "from_the_nearest_atom_with_the_most_spin_Å": 10.76, "neighbours": "4 P at 2.56 to 2.57 Å", "spin_on_each_atom": {"HSE06": 0.001, "DD-PBE0": 0.001, "r²SCAN": 0.001, "PBEsol": 0.002, "PBEsol on the mesh": 0.001}, "isotropic_a_MHz": {"PBEsol": 11.5, "PBEsol on the mesh": 8.51}, "axial_b_MHz": {"HSE06": 0.31, "DD-PBE0": 0.35, "r²SCAN": 0.39, "PBEsol": 0.42, "PBEsol on the mesh": 0.4}, "principal_values_in_HSE06_MHz": [7.45, 6.56, 6.49], "axis_of_b_in_HSE06": "-0.37 -0.37 0.85"}], "agreement_between_methods": {"about": "Each is against HSE06. The overlap is 1 − Σ|s − s′|/Σ(|s| + |s′|) over all atoms, and is 1 where their spins are the same. The counts and the mean are over the shells above that have a principal value of 5 MHz or more in HSE06, and the mean is of the changes' sizes, in the principal value whose axis lies nearest to that of HSE06's largest.", "DD-PBE0": {"overlap_of_the_atoms'_spins": 0.96, "shells_with_the_same_sign_of_a": "8 of 8", "same_strongest_shell": true, "mean_change_in_the_largest_principal_value_percent": 10}, "r²SCAN": {"overlap_of_the_atoms'_spins": 0.97, "shells_with_the_same_sign_of_a": "8 of 8", "same_strongest_shell": true, "mean_change_in_the_largest_principal_value_percent": 12}, "PBEsol": {"overlap_of_the_atoms'_spins": 0.91, "shells_with_the_same_sign_of_a": "8 of 8", "same_strongest_shell": true, "mean_change_in_the_largest_principal_value_percent": 26}}, "host_crystal": {"space_group": "F-43m", "primitive_cell_Å": ["2.9534 -2.9534 0.0000", "-2.9534 0.0000 -2.9533", "2.9534 2.9534 0.0000"], "supercell_matrix": [[-3, -6, -3], [-3, 0, 3], [-3, 0, -3]], "nearest_image_Å": 17.7}, "run_times": ["a rough start in PBEsol or PBEsol+U, an HSE06 relaxation, and the couplings in HSE06 and then in the three other methods, and in PBEsol on a mesh, in VASP (217 atoms): 14,046 s on 32 vCPUs (Intel Xeon)."]}